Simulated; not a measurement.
{"formula": "Nb5N6", "space_group": "P6_3/mcm", "property": "pair of antisites", "of": {"defect": "N and Nb on each other's sites", "ends_as": "another defect, in which an exchanged atom lies far from the site that it was given", "charge": 0}, "method": {"name": "r²SCAN supercell, relaxed in a fixed cell", "program": "dft", "known_error": "It wasn't checked against measurement; in seven tests a larger cell changed it by up to 0.34 eV, and may change it by more where the two atoms aren't neighbours or leave their sites."}, "notes": ["Two nearby atoms of unlike elements, from among N and Nb, were exchanged in a supercell of 88 atoms that repeats every 10.4 Å, and all atoms were relaxed in the fixed cell.", "An element's sites are numbered in the order in which the structure lists them."], "caution": "Some of these results are doubtful; see the notes after them.", "values": {"energy_to_exchange_two_nearby_atoms_eV": 6.19}, "structure": {"cell": {"a": 5.21, "c": 10.405}, "sites": [["Nb", "4d", "1/3", "2/3", 0], ["Nb", "6g", 0.3244, 0, 0.25], ["N", "12k", 0.3414, 0, 0.6221]], "relaxed_in": "r²SCAN", "starting_structure": "a measured one from the Crystallography Open Database"}, "ground_state": {"method": "r²SCAN", "program": "dft", "energy_above_hull_meV_per_atom": 0, "magnetic_order": "none"}, "notes_on_the_results": {"notes": ["The cheapest pair that stays exchanged is N–Nb1 (3.72 Å), whose exchange takes 6.19 eV.", "The exchanged Nb ends 2.0 Å and the exchanged N ends 1.5 Å from the site that it was given, so the energy is that of what the swap turns into, and not of a plain pair of antisites. The distances that shorten by 0.4 Å or more, to under 3.6 Å, are 1 N–Nb from 3.01 to 1.95 Å, 3 N–Nb from 3.11 to 2.12 Å, 1 N–Nb from 3.72 to 2.13 Å, 1 Nb–Nb from 4.81 to 3.02 Å, 1 N–N from 2.14 to 1.33 Å, 1 Nb–Nb from 4.90 to 3.14 Å and 12 more, which may include new bonds. Besides, 1 N and 1 Nb move by 1.5 to 2.0 Å.", "A learned potential (PET-OMat) gave DFT its first guesses, and found no other low minimum by pushing the atoms around this pair, leaving aside any in which it goes back. Also relaxed: N–Nb2 (3.72 Å), 0.01 eV higher. N–Nb1 (2.14 Å) and N–Nb2 (2.19 Å) don't count, since on relaxing one of the two atoms goes back to its own site. A further pair was relaxed only with that potential, which can't rule out N–Nb2 (3.87 Å). The relaxation kept any symmetry that the pair has, which may be all that stops its atoms from going back."]}, "run_times": {"this_property": ["The learned potential PET-OMat, relaxations of a supercell with an antisite pair, 2 runs (88 atoms): 28 s (2 defect positions) and 50 s (3 defect positions) on 16 vCPUs (Intel Xeon).", "r²SCAN relaxation in a fixed cell, 5 runs (88 atoms, 3×3×3 k-mesh): from 6.5 min (4 steps) to 1.8 h (26 steps) on 16 vCPUs, summing to 3.3 h.", "r²SCAN single point, 10 runs: from 15 s (22 atoms, 864 k-points) to 24 min (88 atoms, 3×3×3 k-mesh, spin-polarised) on 16 vCPUs, summing to 90 min.", "r²SCAN single point (22 atoms, 108 k-points): 9 s on 4 vCPUs (AMD EPYC).", "r²SCAN single point (88 atoms, 6×6×6 k-mesh): 7.2 min on 32 vCPUs (AMD EPYC).", "Together these used 81 vCPU-hours.", "Its runs, timed or not, include those on the perfect crystal."]}}